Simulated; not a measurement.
{"formula": "CuAlGe2S6", "space_group": "C2/c", "property": "effective masses", "method": {"name": "r²SCAN without spin–orbit coupling or phonons, as the bare bands' conductivity masses, averaged over each edge's carriers at 300 K", "program": "The DFT code and BoltzTraP2 26.3.1", "known_error": "In our tests against HSE06 with spin–orbit coupling, r²SCAN's mean masses were 8% off for the electrons of 12 semiconductors and 13% off for the holes of nine, which were mostly too light."}, "notes": ["A carrier's mass is the harmonic mean over directions.", "The distance to the next band is the least at one k-point, among the states within 0.1 eV of the edge.", "The remaining notes are on the crystal's structure and ground state.", "r²SCAN puts Cu's and Ag's filled d levels too high, so such a compound's gap is typically 0.6 to 1.1 eV too narrow, and can close."], "values": {"electron_mass_mₑ": 0.76, "electron_masses_by_direction_mₑ": {"at 28° from [101]": 0.56, "along b": 0.7, "at 12° from [10−1]": 1.3}, "electron_density_of_states_mass_mₑ": 0.82, "effective_density_of_conduction_states_at_300_K_per_cm3": 1.9e+19, "conduction_bottom_at": "Γ", "distance_to_the_next_conduction_band_eV": 0.12, "hole_mass_mₑ": 1.9, "hole_masses_by_direction_mₑ": {"at 15° from the normal to the bc plane": 1.2, "along b": 1.5, "at 15° from c": 11}, "hole_density_of_states_mass_mₑ": 3.3, "effective_density_of_valence_states_at_300_K_per_cm3": 1.5e+20, "valence_top_at": "Γ", "distance_to_the_next_valence_band_eV": 0.18}, "structure": {"cell": {"a": 12.446, "b": 12.949, "c": 6.071, "beta": 115.03}, "sites": [["Cu", "4e", 0, 0.2146, 0.25], ["Al", "4e", 0, 0.8058, 0.25], ["Ge", "8f", 0.2113, 0.4176, 0.8081], ["S", "8f", 0.095, 0.096, 0.0898], ["S", "8f", 0.1283, 0.2684, 0.625], ["S", "8f", 0.1469, 0.4361, 0.0975]], "relaxed_in": "r²SCAN", "starting_structure": "a calculated one from the Alexandria database"}, "ground_state": {"method": "r²SCAN", "program": "dft", "energy_above_hull_meV_per_atom": 95, "magnetic_order": "none"}, "run_times": {"this_property": ["r²SCAN single point with band energies, 5 runs (20 atoms, 24 k-points): from 11 s (bands at 46 k-points) to 36 s (bands at 266 k-points) on 16 vCPUs (AMD EPYC), summing to 2.2 min.", "r²SCAN single point with band energies (20 atoms, 24 k-points, bands at 5 k-points): 15 s on 4 vCPUs (AMD EPYC).", "BoltzTraP2, band interpolation and Boltzmann transport (20 atoms, 6 bands, 565 irreducible k-points): 19 s on 4 vCPUs (Intel Xeon).", "Together these used 37 vCPU-minutes."]}}